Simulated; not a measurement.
{"material": "AuCu on β-Ga₂O₃(010)", "family": "contacts to zinc oxide and gallium oxide", "design": {"semiconductor": "beta-Ga2O3", "face": "(010)", "contact": "AuCu"}, "name": "AuCu on β-Ga₂O₃(010)", "semiconductor": "beta-Ga2O3", "semiconductor_face": "(010)", "contact": "AuCu", "contact_structure": "relaxed from COD 9004223", "contact_space_group": "P4/mmm", "spin": "none, so any magnetic order is left out", "terminating_element": null, "segregated_element": null, "method": "Periodic cells of alternating semiconductor and contact, each with two interfaces and its own orientation of the contact, which takes the strain. The learned potential PET-MAD chose each cell's endings and arrangement. The DFT code then relaxed all but the semiconductor's middle in r²SCAN (PAW, 480 eV). A barrier joins r²SCAN's Fermi level to the bulk's HSE06 band edges through the electrostatic potential in that middle. It and the interface energy are means of the cell's two interfaces. The interface energy is against the bulk semiconductor and the strained contact, whose strain energy is the learned potential's, at the chemical potentials given, which are in the middle of any range that is left free, and against the pure element for any added atoms. That with no reservoir has each cell at the potentials that favour it least, of those that the two crystals allow. A relaxation has settled once its forces are under 0.12 eV/Å and the next step promises under 0.03 eV, or once they are under 0.35 eV/Å and two steps have gained under 0.03 eV.", "check_against_measurements": {"summary": "This method failed its comparison with measurements on such contacts. Against published electron barriers of 28 contacts on ZnO and β-Ga₂O₃, it was 0.57 eV off (root mean square), and 0.28 eV too low on average. The difference between two contacts was 0.75 eV off, which is worse than the 0.25 eV of predicting none, as it makes barriers vary with the metal far more than measured ones do. Compounds and interface energies are unchecked. That comparison came before the search was made to favour stoichiometric faces, and a rerun of most of its cases was still worse than predicting none. The calculated gaps of ZnO and β-Ga₂O₃ are only 2.50 and 4.19 eV, against a measured 3.35 (as quoted in Allen's thesis, University of Canterbury, 2008) and 4.88 (as quoted by Mock et al., Physical Review B 96, 245205, 2017), so hole barriers are probably too low. So these values are this method's, and aren't known to be a real contact's.", "properties": {}}, "notes": ["with one cell, the barrier is that of the arrangement found, and another search could give a different one", "every interface is clean and at 0 K; the search lets the outer 3 to 4 Å of each crystal mix, which for a reactive metal can take up most or all of the contact, as that may be only 11 Å thick", "the search is short and can miss the lowest arrangement, and the barriers have no image lowering or band bending", "the k-mesh is shifted to leave out the zone's centre, so states at a band's very edge aren't sampled; a negative barrier means that the Fermi level lies in the band, and its size is rough", "in choosing the cells, any more or less O than a stoichiometric face has was priced at whichever end of the semiconductor's range of chemical potentials favours it least"], "caution": "Some of these results are doubtful; see the notes after them.", "electron_barrier_eV": 1.24, "hole_barrier_eV": 2.95, "hse06_band_gap_eV": 4.19, "interface_energy_J_per_m2": 1.85, "interface_energy_with_no_reservoir_J_per_m2": 1.87, "values_are": "means over the cells", "cells_without_a_result": 0, "barrier_standard_error_eV": 0.27, "barrier_standard_error_is": "from the 0.27 eV by which such a contact's cells usually scatter", "chemical_potentials_against_the_elements_eV": {"Ga": -2.61, "O": -1.74, "Au": -0.06, "Cu": -0.06}, "cells": [{"contact_face": "(001)", "contact_strains_percent": [3.1, 0.6], "area_angstrom2": 69.1, "formula": "Au32Cu29Ga68O102", "electron_barrier_eV": 1.24, "hole_barrier_eV": 2.95, "interface_energy_J_per_m2": 1.85, "rough_electron_barriers_at_the_semiconductors_upper_and_lower_faces_from_the_field_in_its_middle_eV": [1.03, 1.45], "k_mesh": [6, 2, 1], "largest_force_eV_per_angstrom": 0.031, "relaxation_settled": true, "thickest_mixed_layer_angstrom": 0.0, "contact_atoms": 61, "contact_atoms_over_3.6_angstrom_from_the_semiconductors": 40, "structure_from_the_learned_potential": {"lattice_angstrom": [[5.808, 0.0, 0.0], [2.884, 11.902, 0.0], [-0.481, -4.533, 40.049]], "species": ["Cu", "Cu", "Cu", "Cu", "Cu", "Cu", "Cu", "Cu", "Au", "Au", "Au", "Au", "Au", "Au", "Au", "Au", "Cu", "Cu", "Ga", "Ga", "O", "O", "O", "O", "O", "O", "Ga", "Ga", "Ga", "O", "O", "Ga", "O", "Ga", "Ga", "O", "O", "O", "Ga", "O", "Ga", "O", "O", "O", "O", "O", "Ga", "Ga", "O", "O", "Ga", "Ga", "O", "Ga", "O", "O", "Ga", "O", "Ga", "Ga", "Ga", "Ga", "O", "O", "O", "O", "O", "O", "Ga", "Ga", "Ga", "Ga", "O", "O", "O", "O", "O", "O", "Ga", "Ga", "Ga", "Ga", "O", "O", "O", "O", "O", "O", "Ga", "Ga", "Ga", "Ga", "O", "O", "O", "O", "O", "O", "Ga", "Ga", "Ga", "Ga", "O", "O", "O", "O", "O", "O", "Ga", "Ga", "Ga", "Ga", "O", "O", "O", "O", "O", "O", "Ga", "Ga", "Ga", "Ga", "O", "O", "O", "O", "O", "O", "Ga", "Ga", "Ga", "Ga", "O", "O", "O", "O", "O", "O", "Ga", "Ga", "Ga", "Ga", "O", "O", "O", "O", "O", "O", "Ga", "Ga", "O", "O", "O", "Ga", "O", "Ga", "O", "O", "Ga", "Ga", "O", "O", "O", "O", "O", "Ga", "O", "Ga", "O", "O", "O", "Ga", "Ga", "Ga", "O", "O", "Ga", "O", "Ga", "Ga", "O", "O", "O", "O", "O", "O", "Ga", "Ga", "Cu", "Cu", "Cu", "Au", "Au", "Au", "Au", "Au", "Au", "Au", "Au", "Cu", "Cu", "Cu", "Cu", "Cu", "Cu", "Cu", "Cu", "Au", "Au", "Au", "Au", "Au", "Au", "Au", "Au", "Cu", "Cu", "Cu", "Cu", "Cu", "Cu", "Cu", "Cu", "Au", "Au", "Au", "Au", "Au", "Au", "Au", "Au"], "cartesian_positions_angstrom": [[4.56, 6.542, -16.608], [4.629, 3.582, -16.594], [1.656, 6.543, -16.548], [1.613, 3.601, -16.569], [1.685, 0.768, -16.478], [4.599, 0.739, -16.458], [4.637, 9.874, -16.361], [7.393, 9.891, -16.299], [3.167, 8.096, -15.024], [5.942, 8.053, -15.01], [3.147, 5.063, -14.956], [5.973, 5.048, -14.931], [3.161, 2.317, -14.865], [3.185, 11.299, -14.701], [6.084, 2.256, -14.697], [6.038, 11.514, -14.402], [7.419, 9.438, -13.504], [1.626, 6.63, -13.471], [4.331, 10.805, -12.362], [4.165, 1.006, -12.344], [5.752, 1.901, -12.323], [5.815, 6.046, -12.246], [2.862, 5.884, -12.163], [2.736, 2.224, -12.15], [5.834, 9.653, -12.123], [2.807, 9.813, -12.044], [2.913, 4.056, -11.874], [5.658, 7.826, -11.838], [1.174, 1.865, -10.852], [4.37, 11.852, -10.814], [4.231, 0.019, -10.75], [5.768, 4.981, -10.719], [1.44, 3.872, -10.673], [2.844, 6.933, -10.626], [7.357, 10.02, -10.598], [4.209, 4.037, -10.55], [7.119, 7.986, -10.56], [4.404, 7.865, -10.488], [4.345, 10.871, -9.22], [5.949, 1.879, -9.217], [4.305, 1.061, -9.195], [2.752, 2.077, -9.147], [5.909, 9.838, -9.149], [5.832, 5.921, -9.122], [2.731, 9.997, -9.107], [2.803, 5.939, -9.079], [2.992, 4.012, -9.004], [5.688, 7.849, -8.991], [4.296, 0.065, -7.635], [4.396, 11.847, -7.654], [1.343, 1.858, -7.656], [5.808, 4.868, -7.607], [1.564, 3.858, -7.606], [2.868, 7.018, -7.58], [7.109, 8.032, -7.588], [4.213, 3.967, -7.55], [7.335, 10.052, -7.58], [4.466, 7.914, -7.541], [4.343, 10.845, -6.098], [4.349, 1.079, -6.088], [2.979, 4.043, -6.044], [5.708, 7.84, -6.042], [2.734, 9.96, -6.082], [5.971, 1.939, -6.109], [5.923, 9.845, -6.089], [2.764, 2.059, -6.084], [2.835, 5.981, -6.07], [5.854, 5.904, -6.088], [5.802, 4.873, -4.557], [2.89, 7.029, -4.557], [7.328, 10.013, -4.557], [1.364, 1.888, -4.557], [4.192, 3.996, -4.557], [4.5, 7.906, -4.557], [1.58, 3.888, -4.557], [7.111, 8.013, -4.557], [4.309, 0.045, -4.557], [4.382, 11.857, -4.557], [4.339, 10.824, -3.038], [4.352, 1.078, -3.038], [2.982, 4.062, -3.038], [5.709, 7.839, -3.038], [2.729, 9.947, -3.038], [5.962, 1.955, -3.038], [5.926, 9.839, -3.038], [2.766, 2.062, -3.038], [2.847, 5.996, -3.038], [5.844, 5.906, -3.038], [5.802, 4.873, -1.519], [2.89, 7.029, -1.519], [7.328, 10.013, -1.519], [1.364, 1.888, -1.519], [4.192, 3.996, -1.519], [4.5, 7.906, -1.519], [1.58, 3.888, -1.519], [7.111, 8.013, -1.519], [4.309, 0.045, -1.519], [4.382, 11.857, -1.519], [4.339, 10.824, 0.0], [4.352, 1.078, 0.0], [2.982, 4.062, 0.0], [5.709, 7.839, 0.0], [2.729, 9.947, 0.0], [5.962, 1.955, 0.0], [5.926, 9.839, 0.0], [2.766, 2.062, 0.0], [2.847, 5.996, 0.0], [5.844, 5.906, 0.0], [5.802, 4.873, 1.519], [2.89, 7.029, 1.519], [7.328, 10.013, 1.519], [1.364, 1.888, 1.519], [4.192, 3.996, 1.519], [4.5, 7.906, 1.519], [1.58, 3.888, 1.519], [7.111, 8.013, 1.519], [4.309, 0.045, 1.519], [4.382, 11.857, 1.519], [4.339, 10.824, 3.038], [4.352, 1.078, 3.038], [2.982, 4.062, 3.038], [5.709, 7.839, 3.038], [2.729, 9.947, 3.038], [5.962, 1.955, 3.038], [5.926, 9.839, 3.038], [2.766, 2.062, 3.038], [2.847, 5.996, 3.038], [5.844, 5.906, 3.038], [5.802, 4.873, 4.557], [2.89, 7.029, 4.557], [7.328, 10.013, 4.557], [1.364, 1.888, 4.557], [4.192, 3.996, 4.557], [4.5, 7.906, 4.557], [1.58, 3.888, 4.557], [7.111, 8.013, 4.557], [4.309, 0.045, 4.557], [4.382, 11.857, 4.557], [4.349, 10.831, 6.089], [4.347, 1.067, 6.086], [2.98, 4.066, 6.044], [5.708, 7.845, 6.044], [2.736, 9.953, 6.088], [5.959, 1.945, 6.085], [5.932, 9.839, 6.097], [2.766, 2.061, 6.095], [2.839, 6.002, 6.093], [5.854, 5.913, 6.081], [1.354, 1.859, 7.586], [7.356, 10.036, 7.6], [4.473, 7.929, 7.56], [4.208, 3.988, 7.559], [1.572, 3.875, 7.595], [5.81, 4.879, 7.597], [7.113, 8.038, 7.616], [2.874, 7.03, 7.618], [4.3, 0.049, 7.632], [4.409, 11.838, 7.642], [2.98, 4.055, 9.011], [5.681, 7.862, 9.016], [5.952, 1.909, 9.106], [5.865, 5.945, 9.112], [2.766, 9.985, 9.137], [2.832, 5.981, 9.138], [2.756, 2.068, 9.152], [4.329, 1.061, 9.176], [5.948, 9.821, 9.19], [4.386, 10.852, 9.203], [4.25, 4.033, 10.521], [4.437, 7.864, 10.559], [1.536, 3.895, 10.595], [1.3, 1.867, 10.623], [7.434, 10.033, 10.655], [5.815, 4.956, 10.672], [4.269, 0.044, 10.729], [7.2, 8.031, 10.68], [2.88, 6.904, 10.746], [4.414, 11.856, 10.774], [2.993, 4.052, 11.879], [5.729, 7.828, 11.886], [5.851, 2.031, 12.068], [2.834, 2.215, 12.158], [5.811, 6.017, 12.208], [5.806, 9.651, 12.242], [2.737, 10.046, 12.245], [2.837, 5.84, 12.272], [4.322, 1.041, 12.34], [4.365, 10.888, 12.39], [7.143, 10.708, 13.47], [1.238, 2.393, 13.544], [7.048, 5.28, 13.552], [2.439, 0.257, 14.517], [5.428, 0.647, 14.882], [5.498, 3.695, 15.114], [2.701, 3.75, 15.09], [5.512, 6.632, 15.204], [5.52, 9.424, 15.282], [2.679, 6.672, 15.234], [2.657, 9.48, 15.345], [4.075, 11.218, 16.701], [6.918, 11.205, 16.674], [4.005, 2.044, 16.599], [4.098, 5.105, 16.835], [4.104, 8.001, 16.974], [1.263, 1.974, 16.484], [6.99, 5.118, 16.784], [6.978, 7.992, 16.94], [2.62, 9.652, 18.43], [5.533, 9.653, 18.439], [2.625, 0.707, 18.451], [2.62, 3.546, 18.391], [2.631, 6.493, 18.576], [5.532, 0.72, 18.421], [5.549, 3.538, 18.396], [5.547, 6.485, 18.586], [4.061, 11.08, 20.102], [6.98, 11.091, 20.107], [4.076, 2.22, 20.219], [4.078, 4.984, 20.199], [4.082, 8.089, 20.078], [1.185, 2.219, 20.225], [6.996, 4.981, 20.2], [6.985, 8.098, 20.082], [2.628, 9.523, 21.754], [5.529, 9.544, 21.774], [2.627, 0.597, 21.782], [2.627, 3.693, 21.999], [2.627, 6.604, 21.857], [5.543, 0.622, 21.765], [5.541, 3.692, 21.985], [5.54, 6.632, 21.835]]}, "structure_relaxed_in_r2scan": {"lattice_angstrom": [[5.808, 0.0, 0.0], [2.884, 11.902, 0.0], [-0.499, -4.531, 40.005]], "species": ["Cu", "Cu", "Cu", "Cu", "Cu", "Cu", "Cu", "Cu", "Au", "Au", "Au", "Au", "Au", "Au", "Au", "Au", "Cu", "Cu", "Ga", "Ga", "O", "O", "O", "O", "O", "O", "Ga", "Ga", "Ga", "O", "O", "Ga", "O", "Ga", "Ga", "O", "O", "O", "Ga", "O", "Ga", "O", "O", "O", "O", "O", "Ga", "Ga", "O", "O", "Ga", "Ga", "O", "Ga", "O", "O", "Ga", "O", "Ga", "Ga", "Ga", "Ga", "O", "O", "O", "O", "O", "O", "Ga", "Ga", "Ga", "Ga", "O", "O", "O", "O", "O", "O", "Ga", "Ga", "Ga", "Ga", "O", "O", "O", "O", "O", "O", "Ga", "Ga", "Ga", "Ga", "O", "O", "O", "O", "O", "O", "Ga", "Ga", "Ga", "Ga", "O", "O", "O", "O", "O", "O", "Ga", "Ga", "Ga", "Ga", "O", "O", "O", "O", "O", "O", "Ga", "Ga", "Ga", "Ga", "O", "O", "O", "O", "O", "O", "Ga", "Ga", "Ga", "Ga", "O", "O", "O", "O", "O", "O", "Ga", "Ga", "Ga", "Ga", "O", "O", "O", "O", "O", "O", "Ga", "Ga", "O", "O", "O", "Ga", "O", "Ga", "O", "O", "Ga", "Ga", "O", "O", "O", "O", "O", "Ga", "O", "Ga", "O", "O", "O", "Ga", "Ga", "Ga", "O", "O", "Ga", "O", "Ga", "Ga", "O", "O", "O", "O", "O", "O", "Ga", "Ga", "Cu", "Cu", "Cu", "Au", "Au", "Au", "Au", "Au", "Au", "Au", "Au", "Cu", "Cu", "Cu", "Cu", "Cu", "Cu", "Cu", "Cu", "Au", "Au", "Au", "Au", "Au", "Au", "Au", "Au", "Cu", "Cu", "Cu", "Cu", "Cu", "Cu", "Cu", "Cu", "Au", "Au", "Au", "Au", "Au", "Au", "Au", "Au"], "cartesian_positions_angstrom": [[4.566, 6.533, -16.599], [4.635, 3.601, -16.592], [1.679, 6.527, -16.53], [1.634, 3.635, -16.566], [1.69, 0.752, -16.472], [4.618, 0.729, -16.443], [4.652, 9.927, -16.325], [7.402, 9.941, -16.245], [3.178, 8.103, -15.038], [5.968, 8.054, -15.016], [3.16, 5.06, -14.946], [5.98, 5.068, -14.915], [3.163, 2.328, -14.868], [3.19, 11.364, -14.624], [6.085, 2.293, -14.728], [6.055, 11.517, -14.418], [7.456, 9.465, -13.523], [1.665, 6.624, -13.487], [4.328, 10.781, -12.354], [4.155, 1.021, -12.352], [5.722, 1.947, -12.3], [5.827, 6.047, -12.234], [2.854, 5.876, -12.138], [2.722, 2.223, -12.117], [5.847, 9.646, -12.099], [2.82, 9.76, -12.01], [2.923, 4.048, -11.864], [5.657, 7.822, -11.837], [1.154, 1.872, -10.877], [4.358, 11.853, -10.812], [4.233, 0.016, -10.755], [5.778, 4.986, -10.711], [1.458, 3.881, -10.633], [2.84, 6.932, -10.619], [7.351, 10.014, -10.61], [4.218, 4.041, -10.533], [7.107, 7.975, -10.528], [4.406, 7.856, -10.475], [4.339, 10.873, -9.226], [5.958, 1.868, -9.212], [4.312, 1.053, -9.206], [2.769, 2.075, -9.102], [5.906, 9.842, -9.127], [5.83, 5.921, -9.105], [2.725, 10.0, -9.104], [2.804, 5.938, -9.067], [2.988, 4.01, -9.01], [5.689, 7.848, -8.996], [4.296, 0.062, -7.634], [4.392, 11.844, -7.652], [1.35, 1.859, -7.663], [5.806, 4.872, -7.599], [1.564, 3.861, -7.586], [2.87, 7.012, -7.577], [7.108, 8.03, -7.57], [4.21, 3.978, -7.541], [7.332, 10.049, -7.588], [4.468, 7.908, -7.535], [4.342, 10.847, -6.104], [4.35, 1.076, -6.096], [2.976, 4.038, -6.052], [5.71, 7.846, -6.049], [2.729, 9.969, -6.075], [5.976, 1.926, -6.103], [5.925, 9.852, -6.076], [2.764, 2.054, -6.066], [2.834, 5.979, -6.062], [5.85, 5.909, -6.076], [5.802, 4.873, -4.557], [2.89, 7.029, -4.557], [7.328, 10.013, -4.557], [1.364, 1.888, -4.557], [4.192, 3.996, -4.557], [4.5, 7.906, -4.557], [1.58, 3.888, -4.557], [7.111, 8.013, -4.557], [4.309, 0.045, -4.557], [4.382, 11.857, -4.557], [4.339, 10.824, -3.038], [4.352, 1.078, -3.038], [2.982, 4.062, -3.038], [5.709, 7.839, -3.038], [2.729, 9.947, -3.038], [5.962, 1.955, -3.038], [5.926, 9.839, -3.038], [2.766, 2.062, -3.038], [2.847, 5.996, -3.038], [5.844, 5.906, -3.038], [5.802, 4.873, -1.519], [2.89, 7.029, -1.519], [7.328, 10.013, -1.519], [1.364, 1.888, -1.519], [4.192, 3.996, -1.519], [4.5, 7.906, -1.519], [1.58, 3.888, -1.519], [7.111, 8.013, -1.519], [4.309, 0.045, -1.519], [4.382, 11.857, -1.519], [4.339, 10.824, 0.0], [4.352, 1.078, 0.0], [2.982, 4.062, 0.0], [5.709, 7.839, 0.0], [2.729, 9.947, 0.0], [5.962, 1.955, 0.0], [5.926, 9.839, 0.0], [2.766, 2.062, 0.0], [2.847, 5.996, 0.0], [5.844, 5.906, 0.0], [5.802, 4.873, 1.519], [2.89, 7.029, 1.519], [7.328, 10.013, 1.519], [1.364, 1.888, 1.519], [4.192, 3.996, 1.519], [4.5, 7.906, 1.519], [1.58, 3.888, 1.519], [7.111, 8.013, 1.519], [4.309, 0.045, 1.519], [4.382, 11.857, 1.519], [4.339, 10.824, 3.038], [4.352, 1.078, 3.038], [2.982, 4.062, 3.038], [5.709, 7.839, 3.038], [2.729, 9.947, 3.038], [5.962, 1.955, 3.038], [5.926, 9.839, 3.038], [2.766, 2.062, 3.038], [2.847, 5.996, 3.038], [5.844, 5.906, 3.038], [5.802, 4.873, 4.557], [2.89, 7.029, 4.557], [7.328, 10.013, 4.557], [1.364, 1.888, 4.557], [4.192, 3.996, 4.557], [4.5, 7.906, 4.557], [1.58, 3.888, 4.557], [7.111, 8.013, 4.557], [4.309, 0.045, 4.557], [4.382, 11.857, 4.557], [4.347, 10.832, 6.095], [4.348, 1.062, 6.095], [2.978, 4.058, 6.051], [5.711, 7.851, 6.052], [2.73, 9.963, 6.083], [5.964, 1.931, 6.08], [5.932, 9.845, 6.08], [2.764, 2.053, 6.08], [2.84, 5.997, 6.082], [5.85, 5.916, 6.073], [1.358, 1.856, 7.596], [7.35, 10.034, 7.61], [4.479, 7.922, 7.553], [4.207, 3.992, 7.549], [1.574, 3.874, 7.574], [5.809, 4.881, 7.59], [7.114, 8.034, 7.593], [2.879, 7.026, 7.61], [4.299, 0.049, 7.633], [4.405, 11.834, 7.64], [2.979, 4.051, 9.013], [5.688, 7.862, 9.023], [5.959, 1.901, 9.106], [5.86, 5.943, 9.092], [2.758, 9.988, 9.133], [2.834, 5.978, 9.116], [2.76, 2.061, 9.122], [4.335, 1.053, 9.19], [5.945, 9.826, 9.158], [4.379, 10.852, 9.211], [4.25, 4.034, 10.502], [4.432, 7.855, 10.541], [1.551, 3.904, 10.552], [1.308, 1.87, 10.641], [7.434, 10.022, 10.673], [5.82, 4.95, 10.655], [4.276, 0.038, 10.735], [7.18, 8.011, 10.632], [2.873, 6.896, 10.733], [4.409, 11.858, 10.768], [2.995, 4.052, 11.871], [5.721, 7.818, 11.878], [5.844, 2.076, 12.045], [2.821, 2.218, 12.119], [5.823, 6.009, 12.177], [5.828, 9.643, 12.187], [2.761, 10.007, 12.225], [2.833, 5.836, 12.249], [4.328, 1.055, 12.349], [4.375, 10.882, 12.396], [7.146, 10.615, 13.48], [1.212, 2.403, 13.568], [7.012, 5.247, 13.557], [2.472, 0.26, 14.476], [5.442, 0.584, 14.801], [5.491, 3.706, 15.144], [2.688, 3.781, 15.107], [5.494, 6.661, 15.126], [5.527, 9.432, 15.304], [2.668, 6.693, 15.145], [2.665, 9.478, 15.378], [4.087, 11.266, 16.664], [6.913, 11.25, 16.672], [3.99, 1.992, 16.535], [4.095, 5.177, 16.808], [4.105, 7.957, 16.956], [1.281, 1.94, 16.414], [6.972, 5.194, 16.75], [6.967, 7.948, 16.908], [2.62, 9.674, 18.367], [5.528, 9.675, 18.373], [2.623, 0.73, 18.456], [2.611, 3.556, 18.314], [2.619, 6.498, 18.586], [5.533, 0.732, 18.423], [5.542, 3.54, 18.304], [5.541, 6.49, 18.617], [4.057, 11.05, 20.084], [6.977, 11.068, 20.092], [4.077, 2.273, 20.184], [4.074, 4.939, 20.156], [4.076, 8.126, 20.044], [1.173, 2.267, 20.187], [6.994, 4.945, 20.17], [6.981, 8.15, 20.047], [2.622, 9.517, 21.751], [5.52, 9.535, 21.775], [2.62, 0.626, 21.71], [2.623, 3.713, 21.999], [2.624, 6.598, 21.8], [5.539, 0.645, 21.711], [5.54, 3.703, 21.982], [5.541, 6.624, 21.788]]}}], "notes_on_the_results": {"notes": ["the valence edge is the highest level on the k-mesh, without spin–orbit coupling, so the gap and the hole barrier may be a little over this method's converged values"]}, "run_times": ["structure search with the learned potential PET-MAD (231 atoms): 964 s on 16 vCPUs (AMD EPYC).", "r²SCAN relaxation (231 atoms): 627 s on 16 vCPUs (Intel Xeon).", "r²SCAN single point (231 atoms): 626 s on 60 vCPUs (AMD EPYC)."]}